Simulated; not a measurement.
{"formula": "SrAg2SiSe4", "space_group": "I222", "property": "spin–orbit splittings at the band edges", "method": {"name": "r²SCAN with spin–orbit coupling", "program": "dft", "known_error": "In our tests on 11 semiconductors with no atom heavier than tellurium, r²SCAN's split-off energies were typically 5% under the measured ones (in Carrier and Wei, arXiv:cond-mat/0403409), while its gaps are usually too narrow, and its spin splittings have had only one test against measurement (Sakano et al., arXiv:1205.3005)."}, "notes": ["The bands, and so the gap, were made self-consistent with spin–orbit coupling, with no atom moved.", "Coordinates of k are in the reciprocal axes of the conventional cell.", "The remaining notes are on the crystal's structure and ground state.", "r²SCAN+rVV10 puts Cu's and Ag's filled d levels too high, so such a compound's gap is typically 0.6 to 1.1 eV too narrow, and can close."], "caution": "Some of these results are doubtful; see the notes after them.", "structure": {"cell": {"a": 7.057, "b": 7.105, "c": 7.842}, "sites": [["Ag", "4i", 0, 0, 0.3091], ["Sr", "2b", 0.5, 0, 0], ["Si", "2d", 0, 0.5, 0], ["Se", "8k", 0.1868, 0.3097, 0.1624]], "relaxed_in": "r²SCAN+rVV10", "starting_structure": "a calculated one, made by putting other elements into a structure from the Materials Project or the Crystallography Open Database and relaxing it with the learned potential PET-OMat"}, "values": {"r²SCAN_gap_without_the_coupling_eV": 0.54, "r²SCAN_gap_with_the_coupling_eV": 0.54, "valence_top_at": "zone-boundary point k = (0, 0, 1)", "conduction_bottom_at": "Γ", "valence_spin_splitting_meV": 0, "valence_spin_splitting_coefficient_α_eV_Å": "under 0.05", "conduction_spin_splitting_meV": 0, "conduction_spin_splitting_coefficient_α_eV_Å": 0.07}, "ground_state": {"method": "r²SCAN+rVV10", "program": "dft", "energy_above_hull_meV_per_atom": 0, "magnetic_order": "none"}, "notes_on_the_results": {"notes": ["r²SCAN's gap with the coupling, 0.54 eV, is well under HSE06's with spin–orbit coupling, 0.97, which can make the spin splittings many times too large.", "Without the coupling, neither edge is a threefold level that lies clear of the other bands, so no split-off energy is given.", "Spins at the valence edge: the band's two branches lie within 1 meV of each other. Near the zone-boundary point k = (0, 0, 1) they have no splitting that is linear in k, or one with a coefficient under 0.05 eV Å. The fit gives about 0.015, which is too small to be resolved here.", "Spins at the conduction edge: the band's two branches lie within 1 meV of each other. Near Γ they part by 2αk, with a linear coefficient α of 0.07 eV Å along [1 0 0], under 0.05 along [0 1 0], and next to nothing at right angles to both. The spins turn the opposite way to k as k goes round the point, in Dresselhaus's pattern. Their component along any one axis makes up at most 82% of their squared length, with each direction of k weighted by its splitting squared. Rashba's pattern makes up 0% of the spins' squared length, with the same weights."]}, "run_times": {"this_property": ["r²SCAN single point, 2 runs (8 atoms): 8 s (4×4×4 k-mesh) and 16 s (192 k-points) on 4 vCPUs (AMD EPYC).", "r²SCAN single point with band energies, 2 runs (8 atoms, 108 k-points): 11 s (bands at 8 k-points) and 35 s (bands at 102 k-points) on 4 vCPUs (AMD EPYC).", "r²SCAN+SOC single point with band energies (8 atoms, 72 k-points, with a search for the band edges over many further k-points): 42 s on 16 vCPUs (AMD EPYC).", "Together these used 16 vCPU-minutes."]}}